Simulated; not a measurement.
{"formula": "TaRh2Cu", "space_group": "P4/mmm", "property": "plasma frequency and Fermi velocity", "method": {"name": "r²SCAN", "program": "The DFT code and BoltzTraP2 26.3.1", "known_error": "In our tests on 28 metals, its plasma frequencies missed the measured ones by 13% in the median and were mostly too high, most of all in the magnets Fe and FeSn, at 1.7 and 2.6 times the measured."}, "notes": ["BoltzTraP2 interpolated the bands from 336 irreducible k-points. The sums over the Fermi surface are at 300 K, without spin–orbit coupling. The plasma frequency is Drude's, unscreened. All electrons are taken to have one mean free path λ, which isn't calculated. Correlations that make electrons heavier are left out."], "values": {"plasma_frequency_eV": 3.39, "rms_fermi_velocity_1e5_m_per_s": 6.57, "resistivity_times_mean_free_path_1e-16_ohm_m2": 30.0, "lowest_plasma_frequency_eV": 3.14, "highest_plasma_frequency_eV": 3.51, "resistivity_times_mean_free_path_along_best_axis_1e-16_ohm_m2": 28.5, "resistivity_times_mean_free_path_along_worst_axis_1e-16_ohm_m2": 33.6}, "structure": {"cell": {"a": 3.987, "c": 3.523}, "sites": [["Ta", "1a", 0, 0, 0], ["Rh", "2e", 0, 0.5, 0.5], ["Cu", "1c", 0.5, 0.5, 0]], "relaxed_in": "r²SCAN", "starting_structure": "a calculated one from the Open Quantum Materials Database"}, "ground_state": {"method": "r²SCAN", "program": "dft", "energy_above_hull_meV_per_atom": 0, "magnetic_order": "none"}, "notes_on_the_results": {"notes": ["The plasma frequency is 3.51 eV in the ab plane and 3.14 along c, with a root mean square of 3.39. On their own k-mesh, these sums have 0.14 states per eV and atom at the Fermi level.", "The resistivity times λ is 28.5 × 10⁻¹⁶ Ω m² in the ab plane and 33.6 along c, with a harmonic mean of 30.0."]}, "run_times": {"this_property": ["r²SCAN single point with band energies, 3 runs (4 atoms, 768 k-points): from 9 s (bands at 336 k-points) to 13 s (bands at 320 k-points) on 4 vCPUs (AMD EPYC), summing to 32 s.", "BoltzTraP2, band interpolation and Boltzmann transport, 2 runs (4 atoms, 5 bands): 9 s (135 irreducible k-points) and 12 s (336 irreducible k-points) on 4 vCPUs (AMD EPYC).", "Together these used 3.5 vCPU-minutes."]}}